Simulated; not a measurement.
{"material": "YRu4Sn6", "space_group": "I-42m (121)", "method": "Plane-wave PAW DFT in our DFT code, on a perfect, fully ordered crystal, which may really be disordered, or stable only at another pressure or temperature. The main method, r²SCAN, relaxed it at 0 K within its space group, and searched its primitive cell for a lower electronic or magnetic state. Its Fermi surface is in r²SCAN, PBEsol, LAK (the meta-GGA of Lebeda, Aschebrock and Kümmel), HSE06 and r²SCAN with spin–orbit coupling, all from that structure and any moments, with no further search. Spin–orbit coupling is left out unless it's named. The interpolated bands were cut into sheets at a row of energies, for a thermal mean at 295 K, and Chambers's formula was summed over the electrons' semiclassical orbits on them, without magnetic breakdown. Except in any section on phonons, the scattering isn't calculated. Every state is assumed to have either the same mean free path λ or the same relaxation time, whose size then cancels from the weak-field Hall coefficient. In r²SCAN with spin–orbit coupling the sheets are the program's coarser ones, since the run with the usual ones failed. The Hall tensors for assumed scattering in r²SCAN with spin–orbit coupling, at 295 K, and any bands' parts of them, come instead from further runs, in which our own code summed the weak-field limit of Chambers's formula over the sheets' triangles, with no orbits. Those sheets were cut at the usual accuracy, though in r²SCAN with spin–orbit coupling without the program's optional refinement.", "definitions": "The Hall tensor R is that of E = (R B) × J, and is negative for electrons. Its mean is a third of its trace. The Hall density is 1/|eR|, from that mean, and counts the carriers only for a single round pocket. ρλ is the resistivity times an equal path, and its mean is that of the mean conductivity. The Hall mobility is the size of the mean R over the mean resistivity, so in an anisotropic metal it mixes directions. It's left out where the anisotropy is extreme, or puts it above the mobility for every choice of axes. The ballistic conductance is per area of the named plane. x lies along a, y in the plane of a and b, and z at right angles to both.", "tests": "Our tests, as shares of a Hall tensor's largest component (or of 0.5e-10 m³/C, if that is more), for assumed scattering: in the main method, finer meshes and sheets moved about 4,000 metals' tensors at 0 K by a median 0.3%, about one in 100 by over 10%, and the worst by 56%. Our own sum over the triangles stands in for the orbits where the usual sheets failed, where ρλ differs over tenfold between directions, or where the tensors at 0 and 295 K lie very far apart. In PBEsol, VASP with BoltzTraP2 repeated 131 cells of up to 8 atoms within a median 2.5% for equal paths and 5% for equal times, though a tenth were over about 20% off, and the worst 73%. The finer settings moved the mean transverse magnetoresistance at 100 T nm by a median 0.3% of itself and up to 20%, where it's over 0.001%. HSE06's k-mesh is twice as coarse as the others', and neither it nor the phonons' meshes were tested.", "lab_check": "Our Hall coefficients missed their lab check, which was fixed beforehand for equal paths. In 15 nonmagnetic compounds at room temperature, two of them silicides and none an aluminide, the main method's differed from the measured ones by a median 59%, with one sign wrong, and 5 of 14 elements' signs were wrong too. For equal times the compounds' differed by 57%, with no sign wrong. With the phonons' own scattering they differed by 39%, with no sign wrong, in the 14 that gave a value. Most of the measurements are of films or were read off figures, and three doubtful ones were left out. Other studies of three of our worst misses, which we looked for only afterwards, differ from those used by up to tenfold and lie nearer to ours, so these figures may overstate our errors up to twofold.", "doubts": ["Some of these results are doubtful; see the notes after them."], "with_the_phonons'_scattering": "Its phonons weren't calculated, so its stability is unchecked too.", "Hall_coefficient_at_295_K_for_assumed_scattering_1e-10_m3_C": {"r²SCAN": {"equal_mean_free_paths": {"field along a": 3.31, "field along c": 8.38, "mean": 5.0}, "equal_relaxation_times": {"field along a": 4.78, "field along c": 14.6, "mean": 8.07}}, "PBEsol": {"equal_mean_free_paths": {"field along a": 3.66, "field along c": 8.4, "mean": 5.24}, "equal_relaxation_times": {"field along a": 6.18, "field along c": 13.6, "mean": 8.65}}, "LAK": {"equal_mean_free_paths": {"field along a": 3.33, "field along c": 8.25, "mean": 4.97}, "equal_relaxation_times": {"field along a": 2.95, "field along c": 14.4, "mean": 6.76}}, "HSE06": {"equal_mean_free_paths": {"field along a": 4.29, "field along c": 10.1, "mean": 6.21}, "equal_relaxation_times": {"field along a": 2.89, "field along c": 15.0, "mean": 6.92}}, "r²SCAN with spin–orbit coupling": {"equal_mean_free_paths": {"field along a": 4.04, "field along c": 11.0, "mean": 6.36}, "equal_relaxation_times": {"field along a": 4.23, "field along c": 18.0, "mean": 8.82}}}, "its_mean_for_equal_paths": {"sign": "All 5 methods with a value have it positive, though they share that assumption.", "range_across_methods_1e-10_m3_C": 1.39, "as_percent_of_their_mean_size": 25.0}, "from_that_mean": {"r²SCAN": {"sign": "as of holes", "Hall_density_1e22_per_cm3": 1.25, "Hall_density_per_atom": 0.262, "Hall_mobility_for_each_nm_of_path_cm2_V_s": 1.27}, "PBEsol": {"sign": "as of holes", "Hall_density_1e22_per_cm3": 1.19, "Hall_density_per_atom": 0.25, "Hall_mobility_for_each_nm_of_path_cm2_V_s": 1.34}, "LAK": {"sign": "as of holes", "Hall_density_1e22_per_cm3": 1.26, "Hall_density_per_atom": 0.264, "Hall_mobility_for_each_nm_of_path_cm2_V_s": 1.24}, "HSE06": {"sign": "as of holes", "Hall_density_1e22_per_cm3": 1.0, "Hall_density_per_atom": 0.211, "Hall_mobility_for_each_nm_of_path_cm2_V_s": 1.53}, "r²SCAN with spin–orbit coupling": {"sign": "as of holes", "Hall_density_1e22_per_cm3": 0.982, "Hall_density_per_atom": 0.206, "Hall_mobility_for_each_nm_of_path_cm2_V_s": 1.59}}, "by_band_in_r²SCAN_for_equal_paths": {"about": "The bands near the Fermi level, upwards in energy, but for those with next to no part. Two that a screw axis sticks together on a face of the zone count as one.", "bands": [{"percent_of_the_conductivity": 0.1, "part_of_the_mean_Hall_coefficient_1e-10_m3_C": 0.105}, {"percent_of_the_conductivity": 6.4, "part_of_the_mean_Hall_coefficient_1e-10_m3_C": 3.19}, {"percent_of_the_conductivity": 93.5, "part_of_the_mean_Hall_coefficient_1e-10_m3_C": 1.71}]}, "magnetoresistance": {"about": "The rise of the resistivity in a field, in % and to no finer than 0.001, for equal paths. It depends only on the field times the path. A mean is over fields and currents along x, y and z. These values have no lab check.", "transverse_mean": {"r²SCAN": {"100 T nm": 1.0, "1000 T nm": 38.0}, "PBEsol": {"100 T nm": 1.1, "1000 T nm": 37.0}, "LAK": {"100 T nm": 1.0, "1000 T nm": 38.0}, "HSE06": {"100 T nm": 0.96, "1000 T nm": 35.0}, "r²SCAN with spin–orbit coupling": {"100 T nm": 1.2, "1000 T nm": 39.0}}, "longitudinal_mean": {"r²SCAN": {"100 T nm": 0.49, "1000 T nm": 19.0}, "PBEsol": {"100 T nm": 0.49, "1000 T nm": 20.0}, "LAK": {"100 T nm": 0.49, "1000 T nm": 19.0}, "HSE06": {"100 T nm": 0.43, "1000 T nm": 17.0}, "r²SCAN with spin–orbit coupling": {"100 T nm": 0.63, "1000 T nm": 19.0}}, "in_r²SCAN_at_100_T_nm": {"field along x": {"current along x": 0.57, "current along y": 1.0, "current along z": 1.3}, "field along y": {"current along x": 1.0, "current along y": 0.57, "current along z": 1.3}, "field along z": {"current along x": 0.76, "current along y": 0.76, "current along z": 0.33}}}, "Fermi_surface": {"r²SCAN": {"rho_lambda_1e-16_ohm_m2": {"along a": 42.8, "along c": 34.0, "mean": 39.4}, "mean_speed_1e5_m_s": 1.74, "ballistic_conductance_1e15_S_m2": {"(001)": 0.201, "(100)": 0.182, "(110)": 0.173, "(101)": 0.193, "(111)": 0.187}}, "PBEsol": {"rho_lambda_1e-16_ohm_m2": {"along a": 41.9, "along c": 34.3, "mean": 39.0}, "mean_speed_1e5_m_s": 1.79, "ballistic_conductance_1e15_S_m2": {"(001)": 0.2, "(100)": 0.184, "(110)": 0.177, "(101)": 0.194, "(111)": 0.189}}, "LAK": {"rho_lambda_1e-16_ohm_m2": {"along a": 43.5, "along c": 34.3, "mean": 39.9}, "mean_speed_1e5_m_s": 1.67, "ballistic_conductance_1e15_S_m2": {"(001)": 0.199, "(100)": 0.18, "(110)": 0.17, "(101)": 0.191, "(111)": 0.183}}, "HSE06": {"rho_lambda_1e-16_ohm_m2": {"along a": 42.2, "along c": 37.9, "mean": 40.7}, "mean_speed_1e5_m_s": 2.03, "ballistic_conductance_1e15_S_m2": {"(001)": 0.185, "(100)": 0.181, "(110)": 0.175, "(101)": 0.185, "(111)": 0.183}}, "r²SCAN with spin–orbit coupling": {"rho_lambda_1e-16_ohm_m2": {"along a": 44.0, "along c": 33.9, "mean": 40.0}, "mean_speed_1e5_m_s": 1.65, "ballistic_conductance_1e15_S_m2": {"(001)": 0.201, "(100)": 0.177, "(110)": 0.171, "(101)": 0.19, "(111)": 0.183}}}, "at_0_K": {"Hall_coefficient_1e-10_m3_C": {"r²SCAN": {"equal_mean_free_paths": {"field along a": 2.17, "field along c": 5.49, "mean": 3.28}, "equal_relaxation_times": {"field along a": 3.64, "field along c": 11.9, "mean": 6.39}}, "HSE06": {"equal_mean_free_paths": {"field along a": 4.13, "field along c": 7.45, "mean": 5.24}, "equal_relaxation_times": {"field along a": 2.58, "field along c": 12.3, "mean": 5.83}}}, "largest_change_of_a_component_with_finer_meshes_and_sheets_in_r²SCAN": {"equal_mean_free_paths": {"1e-10_m3_C": 0.01, "percent_of_the_largest_component": 0.2}, "equal_relaxation_times": {"1e-10_m3_C": 0.007, "percent_of_the_largest_component": 0.1}}}, "copper_calculated_likewise": {"Hall_coefficient_at_295_K_1e-10_m3_C": {"with_the_phonons'_scattering": {"r²SCAN": -0.399, "PBEsol": -0.389, "RPBE": -0.477}, "equal_mean_free_paths": {"r²SCAN": -0.357, "PBEsol": -0.358, "LAK": -0.35, "HSE06": -0.375}, "equal_relaxation_times": {"r²SCAN": -0.452, "PBEsol": -0.453, "LAK": -0.444, "HSE06": -0.472}}, "transverse_magnetoresistance_at_100_T_nm_percent": {"r²SCAN": 0.027, "PBEsol": 0.027, "LAK": 0.027, "HSE06": 0.028}}, "structure_in_r²SCAN": {"conventional_cell": {"lengths_A": [6.8666, 6.8666, 9.8018], "angles_deg": [90.0, 90.0, 90.0]}, "primitive_vectors_A": [[-3.4333, 3.4333, 4.9009], [3.4333, -3.4333, 4.9009], [3.4333, 3.4333, -4.9009]], "fractional_sites": [["Y", 0.0, 0.0, 0.0], ["Ru", 0.597, 0.597, 0.3485], ["Ru", 0.2485, 0.2485, 0.6515], ["Ru", 0.403, 0.7515, 0.0], ["Ru", 0.7515, 0.403, 0.0], ["Sn", 0.5, 0.0, 0.5], ["Sn", 0.0, 0.5, 0.5], ["Sn", 0.8807, 0.8807, 0.3486], ["Sn", 0.532, 0.532, 0.6514], ["Sn", 0.1193, 0.468, 0.0], ["Sn", 0.468, 0.1193, 0.0]]}, "notes_on_the_results": {"doubts": ["In HSE06 the program warned of a possible lower state, with a gap or unpaired spins, though true metals can get that warning too. None was searched for."]}, "run_times": ["r²SCAN relaxation of the crystal, with a search for lower electronic states, in our DFT code (11 atoms): 853 s on 32 vCPUs (Intel Xeon).", "r²SCAN Fermi sheets at 295 K, with their orbits in a magnetic field, in our DFT code (11 atoms): 77 s on 16 vCPUs (Intel Xeon).", "r²SCAN Fermi sheets at 0 K, with their orbits in a magnetic field, in our DFT code, 2 runs (11 atoms): 31 to 130 s each on 16 vCPUs (AMD EPYC, AMD EPYC 9755).", "PBEsol Fermi sheets at 295 K, with their orbits in a magnetic field, in our DFT code (11 atoms): 120 s on 16 vCPUs (Intel Xeon).", "LAK Fermi sheets at 295 K, with their orbits in a magnetic field, in our DFT code (11 atoms): 73 s on 16 vCPUs (AMD EPYC).", "HSE06 Fermi sheets at 295 K, with their orbits in a magnetic field, in our DFT code (11 atoms): 182 s on 16 vCPUs (AMD EPYC).", "HSE06 Fermi sheets at 0 K, with their orbits in a magnetic field, in our DFT code (11 atoms): 163 s on 16 vCPUs (AMD EPYC).", "r²SCAN with spin–orbit coupling Fermi sheets at 295 K, with their orbits in a magnetic field, in our DFT code, in which at least one calculation stopped for want of memory: 323 s on 16 vCPUs (Intel Xeon).", "r²SCAN with spin–orbit coupling Fermi sheets at 295 K, with their orbits in a magnetic field, in our DFT code (11 atoms): 125 s on 16 vCPUs (Intel Xeon).", "r²SCAN with spin–orbit coupling Fermi sheets at 295 K, for the sum over their triangles, in our DFT code (11 atoms): 115 s on 16 vCPUs (AMD EPYC)."]}